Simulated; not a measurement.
{"formula": "Cs3Pm2TmTe6", "space_group": "C2/m", "property": "relaxed structure and formation energy", "method": {"name": "r²SCAN+rVV10", "program": "our DFT code"}, "notes": ["A learned potential took the relaxation's first steps, and DFT finished it. No distortion of lower symmetry was looked for, except any that an order of spins or orbitals brings, so the crystal may be unstable against one.", "The values with spin–orbit coupling rest on a further run, with no atom moved. All the others leave it out. In our tests on six compounds, our DFT code and VASP differed by 0.01 eV per atom on average in the coupling's effect on the formation energy.", "The hull is built from a list of measured and predicted phases of these elements, in the same method. Most of those were relaxed by a learned potential and then loosely by DFT, which in a few left the potential's cell as it was.", "The density takes Pm's mass number as 145.", "A label such as Cs1 counts that element's sites, in the structure's order.", "The formation energy is relative to bcc Cs, double hcp Pm, hcp Tm (taken without spin, though weak 5d moments would lower that metal by about 25 meV per atom in r²SCAN with 4f frozen) and trigonal Te.", "Our list of phases has no other structure of this formula, so none was compared.", "Pm and Tm are calculated as trivalent, with their 4f electrons held in the core, so those moments and levels are left out. Their PAW files are pslibrary's, regenerated with an added f projector that was set by agreement with VASP.", "Holding 4f in the core leaves false steps in formation energy from one lanthanide to the next. The energy above the hull mostly cancels these steps. A frozen 4f shell overstates the lanthanides' contraction. In our r²SCAN tests against measured cells, insulators' volumes were typically 2% too large with Pr or Nd and 1 to 2% too small with Dy to Tm, against 0.5% too large with Y, La or Lu. Tm's empty 4f level may really lie below the conduction band, and narrow the gap.", "Promethium has no stable isotope, so this crystal is radioactive.", "The gap in r²SCAN+rVV10 is typically 20 to 30% too narrow, by our tests.", "With spin–orbit coupling a gap in r²SCAN+rVV10 is usually too narrow, so it needn't be nearer the real one than the gap without.", "Its values with spin–orbit coupling are our DFT code's without it, plus the changes that VASP finds in r²SCAN, since our DFT code can't add it with our PAW files that hold 4f electrons in the core."], "structure": {"cell": {"a": 7.873, "b": 13.636, "c": 9.245, "beta": 106.5}, "sites": [["Cs", "2a", 0, 0, 0], ["Cs", "4g", 0, 0.3297, 0], ["Pm", "4h", 0, 0.1663, 0.5], ["Tm", "2d", 0, 0.5, 0.5], ["Te", "4i", 0.2408, 0, 0.6946], ["Te", "8j", 0.2263, 0.3379, 0.6929]], "relaxed_in": "r²SCAN+rVV10", "before_relaxation": {"source": "a calculated one from the Alexandria database", "space_group": "C2/m", "cell": {"a": 7.976, "b": 13.814, "c": 9.319, "beta": 106.59}, "sites": [["Cs", "2a", 0, 0, 0], ["Cs", "4g", 0, 0.3308, 0], ["Pm", "4h", 0, 0.1664, 0.5], ["Tm", "2d", 0, 0.5, 0.5], ["Te", "4i", 0.2394, 0, 0.6922], ["Te", "8j", 0.2261, 0.3376, 0.6912]]}}, "values": {"formation_energy_eV_per_atom": -1.664, "energy_above_hull_meV_per_atom": 3, "band_gap_eV": 1.5, "gap_is_direct": false, "least_direct_gap_eV": 2.05, "density_g_per_cm3": 5.66, "volume_Å3_per_atom": 39.65, "magnetic_order_without_4f_moments": "none", "formation_energy_with_spin_orbit_eV_per_atom": -1.651, "band_gap_with_spin_orbit_eV": 1.21, "least_direct_gap_with_spin_orbit_eV": 1.93, "dimensions_of_bonding": 3, "is_polar": false, "nearest_neighbours_Å": {"Tm–Te": 3.07, "Pm–Te": 3.16, "Cs–Te": 3.76}, "neighbours": {"Cs1": "6 Te (4 at 3.76 and 2 at 3.82 Å)", "Cs2": "6 Te (2 at 3.76, 2 at 3.78 and 2 at 3.80 Å)", "Pm": "6 Te (2 at 3.16 and 4 at 3.17 Å) [PmTe₆ octahedron, angles 85 to 93°]", "Tm": "6 Te (4 at 3.07 and 2 at 3.08 Å) [TmTe₆ octahedron]", "Te1": "1 Tm at 3.08 Å, 2 Pm at 3.17 Å and 3 Cs (2 at 3.78 and 1 at 3.82 Å)", "Te2": "1 Tm at 3.07 Å, 2 Pm at 3.16 and 3.17 Å and 3 Cs (2 at 3.76 and 1 at 3.80 Å)"}, "lowest_mixture_of_other_formulas": [{"formula": "CsPmTe2", "space_group": "R-3m", "share_of_atoms": 0.667, "formation_energy_eV_per_atom": -1.684, "structure_is_by_analogy": true}, {"formula": "CsTmTe2", "space_group": "P6_3/mmc", "share_of_atoms": 0.333, "formation_energy_eV_per_atom": -1.633, "structure_is_by_analogy": true}], "energy_above_that_mixture_meV_per_atom": 3}, "notes_on_the_results": {"notes": ["Through its 6 Te, Pm shares edges with 3 Pm and 3 Tm. Through its 6 Te, Tm shares edges with 6 Pm. That count leaves out Cs.", "No moments survive from a start with parallel spins.", "The band gap is indirect, from Γ to the zone-boundary point k = (0, 1, 0). The least direct gap lies at a point near k = (0.51, 0.33, −0.45). Here k is in the reciprocal axes of the conventional cell.", "In VASP's r²SCAN, the gap with spin–orbit coupling is 1.25 eV, against 1.55 eV without it. Its band edges weren't searched for again with spin–orbit coupling, so its gap with that may be too wide."], "on_the_method": {"known_error": "On compounds with a large volume per atom in our tests, it missed measured formation enthalpies by 0.06 eV per atom and volumes by 1.7% on average. Its competing phases and elements may have used any of our builds. Put on one zero, their energies agreed within 0.13 meV per atom in nine of ten, but about one magnetic run in fifty ended in another state."}}, "run_times": {"relaxation_and_ground_state": ["The learned potential PET-OMat, first guess at the structure, which DFT may not use (12 atoms): 6 s on 4 vCPUs (Intel Xeon).", "Our DFT code, r²SCAN+rVV10 single point (12 atoms, 3×3×3 k-mesh, spin-polarised): 46 s on 4 vCPUs (Intel Xeon).", "Our DFT code, r²SCAN+rVV10 relaxation, 2 runs (12 atoms): 20 s (3×3×3 k-mesh, 6 steps) and 26 s (100 k-points, 2 steps) on 16 vCPUs (Intel Xeon).", "Our DFT code, r²SCAN+rVV10 single point with band energies, 3 runs (12 atoms, 3×3×3 k-mesh): from 16 s (bands at 65 k-points) to 19 s (bands at 56 k-points) on 16 vCPUs (Intel Xeon), summing to 54 s."]}}